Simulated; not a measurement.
{"formula": "CaZrF6", "space_group": "Fm-3m", "property": "refractive index and optical absorption", "method": {"name": "r²SCAN by independent particles, moved to HSE06's gap, without excitons, local fields, phonons or spin–orbit coupling", "program": "dft", "known_error": "In our tests on 54 crystals with direct gaps over 1.2 eV, it missed the refractive index measured below the gap by 3% on average, while Abbe numbers were about a quarter too high, and absorption near the edge was often only half the measured."}, "notes": ["The onsets rest on HSE06's gap, which is too narrow in such halides, and leave out excitons, which lower a real edge and so take back part of that error. In our tests on five, that gap lay from 1.5 eV under the measured edge of absorption to 0.3 above it.", "The remaining notes are on the crystal's structure and ground state.", "The gap of a halide in r²SCAN is typically 25 to 35% too narrow, by our tests."], "caution": "The crystal's structure or ground state is in some doubt; see the notes after the results.", "values": {"refractive_index_at_long_wavelengths": 1.37, "electronic_permittivity": 1.89, "refractive_index_at_589_nm": 1.38, "abbe_number": 81, "onset_of_direct_absorption_at_1_per_μm_eV": 9.4, "onset_above_band_gap_eV": 0.15, "onset_of_direct_absorption_at_10_per_μm_eV": 9.72, "direct_absorption_at_589_nm_per_μm": 0, "efficiency_of_an_ideal_solar_cell_0.5_μm_thick_by_direct_absorption_percent": 0.0}, "structure": {"cell": {"a": 8.533}, "sites": [["Ca", "4a", 0, 0, 0], ["Zr", "4b", 0.5, 0.5, 0.5], ["F", "24e", 0.2639, 0, 0]], "relaxed_in": "r²SCAN", "starting_structure": "a calculated one from the Materials Project"}, "ground_state": {"method": "r²SCAN", "program": "dft", "energy_above_hull_meV_per_atom": 38, "magnetic_order": "none"}, "notes_on_the_results": {"notes": ["Every transition is moved up by 1.56 eV, which makes the least direct gap 9.26 eV, as in HSE06. That is also its band gap.", "The transition across r²SCAN's least direct gap, at Γ, is forbidden or nearly so: its Kane energy 2|p|²/m is under 0.01 eV. The first transition at that point whose mean Kane energy is 1 eV or more lies 0.49 eV higher.", "Up to 16 eV, the mean ε₂, smoothed by 0.1 eV, has peaks of 5.1 at 9.9 eV and 3.5 at 13.6 eV.", "The remaining notes are on the crystal's structure and ground state.", "The crystal lies 38 meV per atom above another structure of this formula, one from our own calculations in space group P2_1/m."]}, "run_times": {"this_property": ["HSE06 single point with band energies (8 atoms, 3×3×3 k-mesh, bands at 3 k-points): 6 s on 16 vCPUs (AMD EPYC).", "r²SCAN single point with independent-particle optics (8 atoms, 5×5×5 k-mesh, 80 bands, k·p interpolation between the k-points): 25 s on 4 vCPUs (AMD EPYC).", "r²SCAN single point with independent-particle optics (8 atoms, 5×5×5 k-mesh, 1 k-point for the optics, 35 empty bands): 7 s on 4 vCPUs (AMD EPYC).", "Together these used 3.7 vCPU-minutes."]}}